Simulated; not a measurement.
{"material": "Mo(110) on TiAl-ended Ti₃AlN(001) (antiperovskite structure)", "family": "metal films on ceramics with which they would react", "design": {"metal": "Mo(110)", "substrate": "Ti3AlN(001):TiAl"}, "interface": "Mo(110) on TiAl-ended Ti₃AlN(001) (antiperovskite structure)", "metal_structure": "bcc", "model": "A clean film on a clean face, at 0 K. It is strained to a common cell with at least six of its atoms to a layer, and never to a smaller one or a multiple of that, even where the two lattices match, so it usually meets the face at many different sites. The work of adhesion is the work to part them, or twice the metal's surface energy if that is less. The contact angle follows from it by the Young–Dupré equation.", "method": "r²SCAN+rVV10 with PAW at 450 eV, in the DFT code. The learned potential PET-MAD searched for the face's reconstruction and the film's placing, and DFT relaxed the lowest that it found, with the ceramic's lower half held and the film's outer layers rigid. There is no dipole correction. Each material's crystal and surface energy, and an insulator's band edges, were calculated once beforehand, and aren't among this design's timed runs.", "check_against_measurements": {"summary": "This method failed its check. On 45 pairs that would react, changes in the work of adhesion were 1.3 J/m² from those of liquid drops, mostly read at second hand, where 0.45 was allowed and predicting none gives 0.94. Under half of the large changes had the right sign. The drops' works were divided by 0.78, for temperature. A real drop lies on the products of its reaction, while this film lies on the unreacted crystal. The angle was not scored, and the height and any barrier are unchecked.", "properties": {}}, "warnings": ["This face's ending names its highest atoms, or an ionic crystal's highest cation, which needn't make up its whole outer plane."], "work_of_adhesion_J_per_m2": 4.06, "work_to_part_J_per_m2": 4.06, "work_to_part_before_sides_relax_J_per_m2": 4.46, "work_to_part_by_PET_MAD_J_per_m2": 3.59, "given_back_as_sides_relax_J_per_m2": {"film": 0.17, "ceramic": 0.23}, "contact_angle_degrees": 78, "metal_surface_energy_J_per_m2": 3.37, "ceramic_surface_energy_mean_of_both_faces_J_per_m2": 2.02, "first_layer_above_highest_ceramic_atom_angstrom": 2.21, "first_layer_to_nearest_ceramic_atom": {"Mo–Ti": {"least_angstrom": 2.52, "mean_angstrom": 2.78, "film_atoms": 12, "film_atoms_near_the_least": 10, "near_means_within_angstrom": 0.35}, "Mo–Al": {"least_angstrom": 2.62, "mean_angstrom": 2.84, "film_atoms": 12, "film_atoms_near_the_least": 10, "near_means_within_angstrom": 0.35}, "Mo–N": {"least_angstrom": 4.41, "mean_angstrom": 4.64, "film_atoms": 12, "film_atoms_near_the_least": 10, "near_means_within_angstrom": 0.35}}, "in_the_top_angstrom_of_a_cell_of_the_bare_face": "1 Ti and 1 Al", "area_angstrom2": 84.2, "film_principal_strains": [0.0323, -0.0267], "angle_as_laid_between_film_shortest_in_plane_bond_and_face_shortest_repeat_degrees": 7.1, "k_mesh": [3, 3, 1], "crystals": ["Ti₃AlN is indexed in Pm-3m, with a = 4.105 Å, as DFT relaxed it. It started from the Materials Project's entry mp-10675, which PET-MAD relaxed first."], "structure_relaxed_by_PET_MAD": {"cell_angstrom": [[4.105, 8.209, 0.0], [-8.209, 4.105, 0.0], [0.0, 0.0, 26.35]], "elements": ["Ti", "Ti", "Ti", "Ti", "Ti", "Al", "Al", "Al", "Al", "Al", "Ti", "Ti", "Ti", "Ti", "Ti", "Ti", "Ti", "Ti", "Ti", "Ti", "N", "N", "N", "N", "N", "Ti", "Ti", "Ti", "Ti", "Ti", "Al", "Al", "Al", "Al", "Al", "Ti", "Ti", "Ti", "Ti", "Ti", "Ti", "Ti", "Ti", "Ti", "Ti", "N", "N", "N", "N", "N", "Mo", "Mo", "Mo", "Mo", "Mo", "Mo", "Mo", "Mo", "Mo", "Mo", "Mo", "Mo", "Mo", "Mo", "Mo", "Mo", "Mo", "Mo", "Mo", "Mo", "Mo", "Mo", "Mo", "Mo", "Mo", "Mo", "Mo", "Mo", "Mo", "Mo", "Mo", "Mo", "Mo", "Mo", "Mo", "Mo", "Mo", "Mo", "Mo", "Mo", "Mo", "Mo", "Mo", "Mo", "Mo", "Mo", "Mo", "Mo"], "positions_angstrom": [[-1.608, 1.942, 11.939], [-2.117, 6.454, 11.917], [-2.005, 9.958, 11.915], [-6.61, 6.272, 11.945], [2.051, 6.165, 11.835], [-4.098, 4.072, 11.889], [-4.314, 8.202, 11.907], [-3.996, 12.063, 11.806], [-0.103, 4.355, 11.806], [0.19, 8.214, 11.909], [-2.128, 4.13, 9.808], [-2.049, 8.207, 9.739], [-6.08, 4.074, 9.811], [2.006, 4.112, 9.758], [2.096, 8.2, 9.759], [-4.06, 2.0, 9.812], [-4.157, 6.203, 9.813], [-4.082, 10.216, 9.735], [-0.001, 2.048, 9.728], [-0.032, 6.194, 9.734], [-2.022, 2.061, 9.84], [-2.101, 6.18, 9.808], [-2.01, 10.234, 9.806], [-6.189, 6.144, 9.846], [2.05, 6.157, 9.748], [-2.052, 2.052, 7.698], [-2.052, 6.157, 7.698], [-2.052, 10.262, 7.698], [-6.157, 6.157, 7.698], [2.052, 6.157, 7.698], [-4.105, 4.105, 7.698], [-4.105, 8.209, 7.698], [0.0, 0.0, 7.698], [0.0, 4.105, 7.698], [0.0, 8.209, 7.698], [-2.052, 4.105, 5.819], [-2.052, 8.21, 5.819], [-6.157, 4.105, 5.819], [2.052, 4.105, 5.819], [2.052, 8.21, 5.819], [-4.104, 2.052, 5.82], [-4.104, 6.157, 5.82], [-4.104, 10.262, 5.82], [0.0, 2.052, 5.82], [0.0, 6.157, 5.82], [-2.052, 2.053, 5.5], [-2.052, 6.158, 5.5], [-2.052, 10.262, 5.5], [-6.156, 6.158, 5.5], [2.053, 6.158, 5.5], [1.834, 7.624, 14.14], [3.975, 11.543, 14.232], [1.341, 10.328, 14.195], [-0.963, 8.883, 14.237], [3.705, 14.361, 14.071], [1.317, 12.981, 14.154], [-1.369, 11.658, 14.145], [-3.744, 10.263, 14.07], [0.919, 15.74, 14.24], [-1.396, 14.308, 14.211], [4.186, 8.982, 14.229], [6.332, 12.902, 14.131], [3.212, 6.828, 16.349], [5.295, 10.94, 16.402], [2.864, 9.585, 16.402], [0.475, 8.203, 16.373], [4.947, 13.694, 16.35], [2.556, 12.325, 16.374], [0.129, 10.96, 16.376], [-2.266, 9.601, 16.398], [2.218, 15.029, 16.4], [-0.18, 13.667, 16.379], [-2.609, 12.301, 16.373], [-0.525, 16.427, 16.374], [1.856, 7.523, 18.627], [3.908, 11.628, 18.627], [1.514, 10.26, 18.627], [-0.881, 8.891, 18.627], [3.566, 14.364, 18.627], [1.172, 12.996, 18.627], [-1.223, 11.628, 18.627], [-3.617, 10.26, 18.627], [0.83, 15.733, 18.627], [-1.565, 14.364, 18.627], [4.25, 8.891, 18.627], [6.303, 12.996, 18.627], [3.224, 6.839, 20.85], [5.276, 10.944, 20.85], [2.882, 9.576, 20.85], [0.488, 8.207, 20.85], [4.934, 13.68, 20.85], [2.54, 12.312, 20.85], [0.146, 10.944, 20.85], [-2.249, 9.576, 20.85], [2.198, 15.048, 20.85], [-0.197, 13.68, 20.85], [-2.591, 12.312, 20.85], [-0.539, 16.417, 20.85]]}, "structure_relaxed_by_DFT": {"cell_angstrom": [[4.105, 8.209, 0.0], [-8.209, 4.105, 0.0], [0.0, 0.0, 26.35]], "elements": ["Ti", "Ti", "Ti", "Ti", "Ti", "Al", "Al", "Al", "Al", "Al", "Ti", "Ti", "Ti", "Ti", "Ti", "Ti", "Ti", "Ti", "Ti", "Ti", "N", "N", "N", "N", "N", "Ti", "Ti", "Ti", "Ti", "Ti", "Al", "Al", "Al", "Al", "Al", "Ti", "Ti", "Ti", "Ti", "Ti", "Ti", "Ti", "Ti", "Ti", "Ti", "N", "N", "N", "N", "N", "Mo", "Mo", "Mo", "Mo", "Mo", "Mo", "Mo", "Mo", "Mo", "Mo", "Mo", "Mo", "Mo", "Mo", "Mo", "Mo", "Mo", "Mo", "Mo", "Mo", "Mo", "Mo", "Mo", "Mo", "Mo", "Mo", "Mo", "Mo", "Mo", "Mo", "Mo", "Mo", "Mo", "Mo", "Mo", "Mo", "Mo", "Mo", "Mo", "Mo", "Mo", "Mo", "Mo", "Mo", "Mo", "Mo", "Mo", "Mo"], "positions_angstrom": [[-1.616, 1.931, 11.918], [-2.126, 6.434, 11.91], [-1.994, 9.98, 11.907], [-6.596, 6.276, 11.918], [2.054, 6.168, 11.799], [-4.106, 4.094, 11.88], [-4.306, 8.22, 11.876], [-4.008, 12.082, 11.777], [-0.087, 4.342, 11.78], [0.187, 8.203, 11.879], [-2.129, 4.129, 9.811], [-2.052, 8.209, 9.735], [-6.081, 4.079, 9.81], [2.007, 4.113, 9.741], [2.094, 8.203, 9.741], [-4.06, 1.99, 9.806], [-4.151, 6.221, 9.808], [-4.073, 10.236, 9.742], [0.0, 2.052, 9.724], [-0.034, 6.184, 9.744], [-2.037, 2.07, 9.813], [-2.1, 6.174, 9.789], [-2.007, 10.243, 9.788], [-6.172, 6.139, 9.813], [2.05, 6.158, 9.73], [-2.052, 2.052, 7.698], [-2.052, 6.157, 7.698], [-2.052, 10.262, 7.698], [-6.157, 6.157, 7.698], [2.052, 6.157, 7.698], [-4.105, 4.105, 7.698], [-4.105, 8.209, 7.698], [0.0, 0.0, 7.698], [0.0, 4.105, 7.698], [0.0, 8.209, 7.698], [-2.052, 4.105, 5.819], [-2.052, 8.21, 5.819], [-6.157, 4.105, 5.819], [2.052, 4.105, 5.819], [2.052, 8.21, 5.819], [-4.104, 2.052, 5.82], [-4.104, 6.157, 5.82], [-4.104, 10.262, 5.82], [0.0, 2.052, 5.82], [0.0, 6.157, 5.82], [-2.052, 2.053, 5.5], [-2.052, 6.158, 5.5], [-2.052, 10.262, 5.5], [-6.156, 6.158, 5.5], [2.053, 6.158, 5.5], [1.849, 7.632, 14.101], [3.963, 11.541, 14.195], [1.344, 10.312, 14.162], [-0.945, 8.863, 14.194], [3.696, 14.377, 14.022], [1.323, 12.986, 14.114], [-1.373, 11.649, 14.103], [-3.734, 10.247, 14.019], [0.904, 15.758, 14.194], [-1.395, 14.316, 14.176], [4.199, 8.981, 14.195], [6.319, 12.89, 14.093], [3.222, 6.829, 16.289], [5.293, 10.941, 16.336], [2.87, 9.583, 16.336], [0.484, 8.2, 16.322], [4.943, 13.693, 16.29], [2.556, 12.322, 16.322], [0.134, 10.95, 16.32], [-2.268, 9.601, 16.329], [2.223, 15.028, 16.332], [-0.18, 13.676, 16.323], [-2.602, 12.304, 16.322], [-0.528, 16.43, 16.323], [1.858, 7.525, 18.534], [3.91, 11.629, 18.534], [1.516, 10.261, 18.534], [-0.878, 8.893, 18.534], [3.568, 14.366, 18.534], [1.174, 12.998, 18.534], [-1.22, 11.629, 18.534], [-3.615, 10.261, 18.534], [0.832, 15.734, 18.534], [-1.562, 14.366, 18.534], [4.252, 8.893, 18.534], [6.305, 12.998, 18.534], [3.226, 6.84, 20.757], [5.279, 10.945, 20.757], [2.884, 9.577, 20.757], [0.49, 8.209, 20.757], [4.937, 13.682, 20.757], [2.542, 12.314, 20.757], [0.148, 10.945, 20.757], [-2.247, 9.577, 20.757], [2.2, 15.05, 20.757], [-0.194, 13.682, 20.757], [-2.589, 12.314, 20.757], [-0.536, 16.418, 20.757]]}, "notes_on_the_results": {"warnings": ["By PET-MAD's energies of known phases, these two would react, by 0.06 eV an atom. This is their contact before any new phase has grown."]}, "run_times": ["search of a film's placings with PET-MAD (98 atoms): 55 s on 16 vCPUs (AMD EPYC).", "r²SCAN+rVV10 relaxation of a slab, 5 runs (48 to 98 atoms): 30 to 253 s each on 16 vCPUs (AMD EPYC, Intel Xeon)."]}